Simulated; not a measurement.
{"formula": "Ga2Ti7O6", "space_group": "C2/m", "property": "Raman spectrum", "method": {"name": "harmonic modes at Γ, from force constants by perturbation theory in r²SCAN", "program": "The DFT code, with our own scripts for the modes and their symmetries", "known_error": "In our tests on 8 metals, half of 23 measured Raman lines were met within 2.1%, but three were 13 to 15% off."}, "notes": ["Only a few kinds of bond are examined in naming a mode's motion, so it may also stretch others.", "The lines' areas aren't calculated.", "The k-points can move a metal's low modes far: in our tests a denser mesh raised one by half in one metal, and made a large imaginary one real in another."], "caution": "Some of these results are doubtful; see the notes after them.", "structure": {"cell": {"a": 17.243, "b": 2.964, "c": 7.213, "beta": 105.86}, "sites": [["Ga", "4i", 0.0619, 0, 0.6874], ["Ti", "2a", 0, 0, 0], ["Ti", "4i", 0.2101, 0, 0.6541], ["Ti", "4i", 0.3385, 0, 0.0394], ["Ti", "4i", 0.4259, 0, 0.6194], ["O", "4i", 0.2343, 0, 0.1475], ["O", "4i", 0.3108, 0, 0.5414], ["O", "4i", 0.4193, 0, 0.8831]], "relaxed_in": "r²SCAN", "starting_structure": "a calculated one from the Open Quantum Materials Database"}, "values": {"lines_allowed_by_symmetry": 21, "strongest_line_cm-1": null, "strongest_line_percent_of_area": null, "strongest_line_efficiency_1e-9_per_cm_per_sr": null, "total_efficiency_1e-9_per_cm_per_sr": null, "lines": [{"frequency_cm-1": 125, "symmetry": "Ag", "kinetic_energy_and_motion": "Ga 57%, Ti 39%"}, {"frequency_cm-1": 139, "symmetry": "Bg", "kinetic_energy_and_motion": "Ga 81%, Ti 18%"}, {"frequency_cm-1": 179, "symmetry": "Ag", "kinetic_energy_and_motion": "Ga 66%, Ti 30%"}, {"frequency_cm-1": 180, "symmetry": "Bg", "kinetic_energy_and_motion": "Ti 80%"}, {"frequency_cm-1": 210, "symmetry": "Bg", "kinetic_energy_and_motion": "Ti 88%"}, {"frequency_cm-1": 215, "symmetry": "Ag", "kinetic_energy_and_motion": "Ti 74%"}, {"frequency_cm-1": 227, "symmetry": "Bg", "kinetic_energy_and_motion": "Ti 97%"}, {"frequency_cm-1": 238, "symmetry": "Ag", "kinetic_energy_and_motion": "Ti 66%, Ga 20%"}, {"frequency_cm-1": 268, "symmetry": "Ag", "kinetic_energy_and_motion": "Ti 89%"}, {"frequency_cm-1": 300, "symmetry": "Ag", "kinetic_energy_and_motion": "Ti 64%, Ga 22%"}, {"frequency_cm-1": 310, "symmetry": "Ag", "kinetic_energy_and_motion": "Ti 77%"}, {"frequency_cm-1": 319, "symmetry": "Ag", "kinetic_energy_and_motion": "Ti 81%, O 16%"}, {"frequency_cm-1": 405, "symmetry": "Ag", "kinetic_energy_and_motion": "O 76%, Ti 23%"}, {"frequency_cm-1": 409, "symmetry": "Bg", "kinetic_energy_and_motion": "O 96%; stretches Ti–O"}, {"frequency_cm-1": 441, "symmetry": "Bg", "kinetic_energy_and_motion": "O 98%; stretches Ti–O"}, {"frequency_cm-1": 451, "symmetry": "Ag", "kinetic_energy_and_motion": "O 88%; stretches Ti–O"}, {"frequency_cm-1": 460, "symmetry": "Bg", "kinetic_energy_and_motion": "O 90%; stretches Ti–O"}, {"frequency_cm-1": 500, "symmetry": "Ag", "kinetic_energy_and_motion": "O 86%; stretches Ti–O"}, {"frequency_cm-1": 529, "symmetry": "Ag", "kinetic_energy_and_motion": "O 88%; stretches Ti–O"}, {"frequency_cm-1": 592, "symmetry": "Ag", "kinetic_energy_and_motion": "O 90%; stretches Ti–O"}, {"frequency_cm-1": 691, "symmetry": "Ag", "kinetic_energy_and_motion": "O 90%; stretches Ti–O"}], "optical_modes_by_where_symmetry_allows_them": {"Raman": "14Ag + 7Bg", "infrared": "7Au + 14Bu"}}, "ground_state": {"method": "r²SCAN", "program": "dft", "energy_above_hull_meV_per_atom": 0, "magnetic_order": "none"}, "notes_on_the_results": {"notes": ["In r²SCAN the crystal has no gap, so any laser would be in resonance.", "A separate calculation of its harmonic spectrum, by frozen waves, found no imaginary mode at its own wavevectors."]}, "run_times": {"this_property": ["r²SCAN DFPT Γ-point phonons with their ground state (15 atoms, 560 k-points): 1.7 h on 16 vCPUs (AMD EPYC)."]}}